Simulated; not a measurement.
{"formula": "KZn2(BO3)Cl2", "space_group": "R32", "property": "thermal expansion", "method": {"name": "the quasi-harmonic approximation to first order (Grüneisen's relation), by finite displacements in r²SCAN", "program": "The DFT code for the forces and stresses, with our own scripts for the phonons and their sums", "known_error": "In our test of r²SCAN on 31 insulators without moments, mostly simple and all bonded in three dimensions, the mean coefficient near 300 K was typically 9% from the measured one, and nine in ten were within 20%, while the seven whose axes were compared, all uniaxial, were typically 1 × 10⁻⁶/K off along an axis and 4 at worst, which a crystal that expands more may exceed."}, "notes": ["The phonons are frozen waves at 6 special wavevectors, in supercells of up to 54 atoms, with the crystal pulled and pushed by up to 0.8%.", "The modes and the stiffness are kept as at 0 K, so above 300 K a real crystal's coefficient usually rises further than these do.", "The full quasi-harmonic approximation, which lets the crystal soften as it swells, tends to overshoot in insulators. Here the full approximation takes each frequency as a straight line in the strain. In our test on seven cubic crystals, a fifth to a third of its rise over the first-order value came from that simplification.", "The listed modes are at the volume of 0 K, and their Grüneisen parameters are for pressure from all sides. A single mode's is less sure than a group's, above all at a low frequency.", "Left out are defects, melting and other changes of phase, and any anharmonicity beyond the modes' shift with strain.", "A mean coefficient is over the directions, and at one temperature unless a range is named. The bulk moduli are Reuss's bound. Those at 0 and 300 K are the static lattice's at those temperatures' volumes, so they have only the softening that comes from swelling. The modes are grouped by frequency, and their Grüneisen parameters are weighted by heat capacity. Those, the thermal pressures and any compliances are at the volume of 0 K with zero-point motion, and the mean coefficient is the thermal pressure over three times the modulus there.", "Wavevectors q are in the reciprocal axes of the conventional cell.", "The remaining notes are on the crystal's structure and ground state.", "The gap in r²SCAN is typically 20 to 30% too narrow, by our tests."], "caution": "Some of these results are doubtful; see the notes after them.", "values": {"mean_linear_expansion_at_300_K_1e-6_per_K": 10.3, "expansion_by_axis_at_300_K_1e-6_per_K": {"a": -1.8, "b": -1.8, "c": 35}, "thermal_pressure_by_axis_at_300_K_MPa_per_K": {"a": 0.4, "b": 0.4, "c": 0.9}, "compliances_at_0_K_per_TPa": {"S11 + S12": 9.27, "S13": -6.17, "S33": 44.2}, "mean_linear_expansion_by_temperature_1e-6_per_K": {"100 K": 6.3, "200 K": 9.3, "300 K": 10.3, "400 K": 10.9, "500 K": 11.2, "700 K": null, "1000 K": null, "1300 K": null}, "mean_linear_expansion_from_300_to_1000_K_1e-6_per_K": null, "fully_quasi_harmonic_expansion_at_300_K_1e-6_per_K": 11.1, "mean_gruneisen_parameter_at_300_K": 0.53, "mean_frequency_by_third_of_the_modes_cm-1": {"lowest": 81, "middle": 203, "highest": 776}, "gruneisen_parameter_by_third_of_the_modes": {"lowest": 0.6, "middle": 0.5, "highest": 0.3}, "part_of_mean_expansion_by_third_of_the_modes_1e-6_per_K": {"lowest": 5.0, "middle": 4.1, "highest": 1.2}, "thermal_pressure_at_300_K_MPa_per_K": 0.82, "zero_point_swelling_percent_of_volume": 0.7, "volume_at_300_K_Å3_per_atom": 20.99, "density_at_300_K_g_per_cm3": 2.63, "static_bulk_modulus_GPa": 27, "bulk_modulus_at_0_K_GPa": 26, "bulk_modulus_at_300_K_GPa": 26, "heat_capacity_at_constant_pressure_at_300_K_J_per_K_mol_atoms": 19.4, "specific_heat_at_300_K_J_per_g_K": 0.583, "calculated_wavevectors": [{"at": "q = (0, 0, 1/2)", "percent_of_zone": 7.4, "modes_as_cm-1_and_gruneisen_parameter": [[9, -1.1], [11, 0.3], [20, 1.6], [37, -3.0], [48, -1.0], [86, 2.8], [97, 2.7], [109, 0.4], [122, 3.5], [128, 3.7], [142, 0.3], [161, -0.7], [162, -0.5], [210, -0.32], [217, 0.2], [217, 0.2], [311, 0.92], [312, 0.95], [391, 0.54], [391, 0.54], [502, 0.41], [693, 0.23], [693, 0.23], [726, 0.0], [971, 0.21], [1264, 0.24], [1264, 0.24]]}, {"at": "q = (0, 0, 3/2)", "percent_of_zone": 3.7, "modes_as_cm-1_and_gruneisen_parameter": [[23, -2.0], [23, -2.0], [38, -0.7], [38, -0.7], [44, 1.7], [92, 2.5], [92, 2.5], [96, 0.4], [124, 3.6], [124, 3.6], [146, 0.2], [162, -0.5], [162, -0.5], [209, -0.31], [217, 0.2], [217, 0.2], [311, 0.96], [312, 0.91], [391, 0.54], [391, 0.54], [502, 0.41], [693, 0.23], [693, 0.23], [726, 0.0], [971, 0.21], [1264, 0.24], [1264, 0.24]]}, {"at": "q = (0, 1/3, 1/6)", "percent_of_zone": 22.2, "modes_as_cm-1_and_gruneisen_parameter": [[41, -2.0], [48, 0.0], [60, -1.4], [79, 1.8], [85, 0.8], [91, 0.8], [102, 1.0], [109, 2.3], [123, 3.7], [143, 2.1], [147, -0.1], [151, -0.3], [172, -0.23], [186, 0.11], [223, 0.1], [230, -0.16], [280, 1.21], [295, 1.13], [411, 0.51], [428, 0.42], [475, 0.49], [681, 0.25], [695, 0.23], [712, -0.02], [973, 0.21], [1282, 0.23], [1338, 0.22]]}, {"at": "q = (0, 1/3, 7/6)", "percent_of_zone": 22.2, "modes_as_cm-1_and_gruneisen_parameter": [[41, -1.0], [46, -2.3], [55, -1.2], [80, 2.3], [92, 1.5], [98, 0.5], [99, 1.2], [105, 1.4], [128, 3.9], [132, 2.1], [147, -0.2], [155, 0.0], [173, -0.2], [186, 0.12], [222, 0.13], [232, -0.15], [287, 1.15], [292, 1.17], [411, 0.52], [426, 0.41], [476, 0.49], [680, 0.25], [695, 0.22], [713, -0.01], [973, 0.21], [1283, 0.23], [1333, 0.21]]}, {"at": "q = (1/3, 0, 5/6)", "percent_of_zone": 22.2, "modes_as_cm-1_and_gruneisen_parameter": [[39, -1.2], [46, -0.9], [59, -1.4], [85, 1.8], [88, 1.9], [98, 0.1], [99, 0.8], [110, 2.2], [124, 2.6], [128, 3.0], [147, -0.3], [154, 0.1], [173, -0.21], [186, 0.11], [224, 0.15], [233, -0.14], [283, 1.2], [294, 1.14], [411, 0.52], [426, 0.41], [475, 0.49], [680, 0.25], [696, 0.22], [713, -0.01], [973, 0.21], [1283, 0.23], [1333, 0.21]]}, {"at": "q = (1/3, 1/3, 1/2)", "percent_of_zone": 22.2, "modes_as_cm-1_and_gruneisen_parameter": [[45, -4.4], [64, -0.2], [72, 0.2], [76, 0.0], [89, 0.8], [99, -0.2], [106, 1.8], [108, 2.8], [120, 2.2], [126, 3.5], [141, 0.5], [155, -0.1], [155, -0.1], [218, -0.28], [218, -0.27], [249, 0.26], [284, 1.22], [284, 1.22], [423, 0.46], [423, 0.46], [460, 0.54], [684, 0.24], [684, 0.24], [711, -0.03], [975, 0.21], [1317, 0.22], [1317, 0.22]]}]}, "structure": {"cell": {"a": 4.948, "c": 26.383}, "sites": [["K", "3a", 0, 0, 0], ["Zn", "6c", 0, 0, 0.1944], ["B", "3b", 0, 0, 0.5], ["O", "9e", 0.2774, 0, 0.5], ["Cl", "6c", 0, 0, 0.2798]], "relaxed_in": "r²SCAN", "starting_structure": "a calculated one from the Materials Project"}, "ground_state": {"method": "r²SCAN", "program": "dft", "energy_above_hull_meV_per_atom": 0, "magnetic_order": "none"}, "notes_on_the_results": {"notes": ["As a check, a set that samples the zone more coarsely (2 special wavevectors, in supercells of up to 36 atoms) gives a mean coefficient of 10.4 × 10⁻⁶/K and a mean Grüneisen parameter of 0.53, both at 300 K. Along an axis the two sets' coefficients differ by up to 0.1 × 10⁻⁶/K. Both sets were chosen by the learned potentials PET-MAD and PET-OMat, which give 7.2 and 27.8 × 10⁻⁶/K for the mean coefficient at 300 K, on structures that the potentials relaxed and DFT didn't.", "By 700 K its length along an axis has changed by over 1.7%, beyond which this first-order theory isn't trusted. At face value, and if the crystal stays solid, its mean coefficients in 10⁻⁶/K are 11.6 at 700 K, 11.8 at 1000 K, 11.9 at 1300 K and an average of 11.4 from 300 to 1000 K, none of which is counted as a result.", "In the coarser set of wavevectors, the Grüneisen parameters of the groups of modes differ by up to 0.06, and their mean frequencies by up to 2%.", "Modes with a negative Grüneisen parameter, which stiffen as the crystal swells, take 4.6 × 10⁻⁶/K from the mean coefficient, which is 31% of what the rest adds. In the coarser set that share is 29%. They lie at 66 cm⁻¹ on average, with 35% of their kinetic energy on Cl.", "In DFT the crystal has no imaginary mode at the wavevectors that were calculated for these numbers, near the volume that zero-point motion gives it. It is stable throughout the zone in the learned potentials PET-MAD and PET-OMat, on structures that the potentials relaxed and DFT didn't.", "A separate calculation of its harmonic spectrum, by frozen waves, found no imaginary mode at its own wavevectors."]}, "run_times": {"this_property": ["The learned potential PET-OMAD, relaxation, and quasi-harmonic phonons in supercells (9-atom unit cell): 35 s on 4 vCPUs (AMD EPYC).", "The learned potential PET-MAD, relaxation, and quasi-harmonic phonons in supercells (9-atom unit cell): 54 s on 4 vCPUs (AMD EPYC).", "The learned potential PET-OMat, relaxation, and quasi-harmonic phonons in supercells (9-atom unit cell): 37 s on 4 vCPUs (AMD EPYC).", "r²SCAN single point, 36 runs: from 12 s (9 atoms, 196 k-points) to 38 s (18 atoms, 30 k-points) on 4 vCPUs (Intel Xeon), summing to 14 min.", "r²SCAN single point, 356 runs: from 9 s (36 atoms, 16 k-points) to 2.7 min (54 atoms, 25 k-points) on 16 vCPUs, summing to 2.5 h.", "Together these used 41 vCPU-hours."]}}